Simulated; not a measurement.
{"material": "amorphous Al₉₁Hf₉ oxide", "family": "amorphous high-κ oxides", "design": {"base": "Al", "second": "Hf", "second_percent": 9, "third": null, "third_percent": 0, "fourth": null, "fourth_percent": 0, "nitrogen": 0}, "nominal_atomic_percent": {"Al": 35.76, "Hf": 3.54, "O": 60.71}, "method": "One cell of this glass, which learned potentials quenched from the melt and DFT then relaxed. One cell's values scatter about the glass's. Springs kept the hot anions from pairing. So fast a quench leaves more disorder than a real glass has, and the composition may really crystallise or unmix. VASP then calculated the cells in r²SCAN+rVV10 at one k-point, without spin. A cell counts as relaxed if no force is over 0.15 eV/Å. A learned potential proposes how the ions follow a strain or a field, and directions in which it slides are pinned. That can leave one cell's modulus a fifth too high. The moduli are Voigt's averages, an upper bound. Neighbours are counted within 1.32 times the cation's usual distance to its three nearest anions, and their means are over the cations. The mean bond length averages each kind of bond's median. The formation energy is from the elements' crystals and molecules, whose runs had their own cutoff and k-meshes, with no correction. The electrons' responses are plain r²SCAN's. The spectrum is of independent electrons on a finer mesh, with the empty bands raised by HSE06's shift. Tauc's line is fitted where α is 30,000 to 200,000 per cm, and no gap is given where it ends well below the cells' lowest transitions. The index is at 633 nm, from ε∞ in a finite field, with that spectrum's dispersion.", "check_against_measurements": {"summary": "Against measurements on dense films and bulk glasses of oxides and oxynitrides, this method's mean error, and its root-mean-square error in a change, were: density 1% low and 5% (45 cases); Young's modulus 18% low and 21% (29 cases); index 1% high and 3% (34 cases); dielectric constant κ 3% low and 37% (76 cases); Tauc gap 13% low and 23% (31 cases, and 1 with no value). Over amorphous materials of all sorts, they were 1% high and 2% for 50 bond lengths, and 1% high and 13% for 53 coordination numbers. No formation energy or thermal conductivity was compared.", "properties": {"density": {"bar": "met", "least_change_taken_as_resolved": "12%"}, "Young's modulus": {"bar": "missed, with an error in a change of 21% (23% among films), against a bar of 11% and 64% for predicting no change", "least_change_taken_as_resolved": "26%"}, "refractive index": {"bar": "missed, with an error in a change of 4.1% among films, against a bar of 3.5% and 19% for predicting no change", "least_change_taken_as_resolved": "7%"}, "dielectric constant κ": {"bar": "missed, with an error in a change of 37% (45% among films), against a bar of 15% and 90% for predicting no change", "least_change_taken_as_resolved": "57%"}, "Tauc gap": {"bar": "missed, with an error in a change of 23%, against a bar of 9% and 39% for predicting no change", "least_change_taken_as_resolved": "26%"}, "mean bond length": {"bar": "missed, with an error in a change of 2.7% among films, against a bar of 2% and 22% for predicting no change", "least_change_taken_as_resolved": "4%"}, "mean coordination number": {"bar": "missed, with an error in a change of 13% (15% among films), against a bar of 10% and 69% for predicting no change", "least_change_taken_as_resolved": "17%"}}}, "atoms_in_the_cell": {"Al": 36, "Hf": 3, "O": 60}, "density_g_per_cm3": 3.823, "youngs_modulus_gpa": 137.113, "mean_coordination": 4.718, "mean_bond_length_angstrom": 1.838, "formation_energy_ev_per_atom": -3.253, "static_dielectric_constant": 10.14, "refractive_index": 1.719, "tauc_gap_ev": 5.959, "bulk_modulus_gpa": 114.549, "shear_modulus_gpa": 52.715, "electronic_dielectric_constant": 2.906, "hse06_gap_between_levels_at_gamma_ev": 5.492, "failures": [], "structure_from_the_learned_potential": {"cubic_cell_side_angstrom": 10.258, "positions_angstrom": {"Al": [[6.807, 4.182, 2.067], [6.598, 4.154, 9.519], [1.714, 5.1, 5.834], [7.231, 5.016, 6.096], [3.679, 10.148, 6.366], [1.005, 0.739, 5.427], [9.581, 3.407, 0.35], [0.19, 0.792, 2.832], [6.776, 10.035, 5.993], [6.517, 2.244, 4.644], [6.673, 9.78, 10.245], [7.551, 7.103, 0.964], [1.118, 8.33, 5.081], [8.591, 5.891, 8.582], [3.89, 4.429, 0.541], [3.565, 2.448, 5.978], [4.78, 1.654, 8.925], [5.831, 9.784, 2.913], [4.1, 4.148, 3.646], [7.856, 1.348, 1.76], [4.045, 9.025, 9.031], [1.455, 3.673, 2.828], [2.868, 7.468, 1.116], [1.286, 10.239, 8.123], [3.399, 4.913, 8.043], [9.462, 3.249, 5.111], [9.102, 8.906, 7.274], [0.133, 8.097, 1.569], [9.983, 0.536, 10.219], [0.247, 2.791, 7.551], [3.549, 8.388, 3.68], [9.58, 6.103, 4.163], [1.036, 5.378, 0.04], [5.407, 6.616, 9.687], [6.469, 6.535, 3.65], [8.456, 8.929, 3.751]], "Hf": [[7.871, 1.553, 8.024], [2.742, 0.725, 1.065], [4.487, 7.251, 6.296]], "O": [[8.705, 0.165, 2.885], [6.3, 2.506, 8.9], [7.884, 3.669, 0.569], [1.236, 7.014, 0.577], [9.862, 5.014, 9.417], [4.689, 7.545, 8.388], [0.537, 9.344, 6.469], [7.147, 6.005, 9.763], [2.844, 3.737, 6.9], [1.271, 1.448, 7.117], [2.442, 4.279, 4.392], [6.337, 0.375, 1.503], [4.777, 2.884, 4.737], [2.334, 7.616, 2.757], [4.87, 7.324, 4.222], [7.684, 3.612, 5.122], [2.912, 8.554, 5.333], [9.964, 9.762, 8.72], [9.67, 7.656, 3.221], [8.094, 0.596, 10.133], [2.501, 4.732, 9.57], [6.304, 0.419, 4.315], [7.902, 6.198, 4.845], [1.747, 1.827, 2.417], [6.912, 8.292, 3.051], [0.594, 9.822, 1.41], [7.58, 9.848, 7.695], [1.529, 0.829, 9.747], [3.225, 8.996, 0.308], [5.197, 9.219, 6.307], [5.281, 10.244, 9.245], [2.832, 6.168, 6.879], [4.086, 9.752, 2.751], [7.105, 2.587, 2.868], [5.575, 4.096, 0.806], [9.153, 2.131, 6.623], [4.119, 6.333, 0.674], [7.485, 5.89, 2.215], [0.647, 4.2, 1.287], [9.723, 2.39, 9.104], [6.203, 8.1, 0.303], [0.292, 4.159, 6.414], [0.832, 9.783, 4.067], [5.647, 5.73, 6.228], [5.62, 4.946, 3.369], [8.941, 7.233, 7.632], [4.95, 4.941, 8.876], [3.174, 4.069, 2.119], [3.808, 2.095, 0.069], [4.185, 1.44, 7.291], [6.701, 1.538, 6.36], [2.815, 0.983, 5.252], [8.952, 7.968, 0.629], [2.869, 9.485, 7.833], [0.112, 1.899, 4.379], [0.751, 6.584, 5.187], [10.075, 4.43, 3.786], [9.621, 1.845, 1.372], [7.677, 4.583, 7.782], [8.273, 9.103, 5.486]]}}, "structure_relaxed_by_dft": {"cubic_cell_side_angstrom": 10.232, "positions_angstrom": {"Al": [[6.794, 4.175, 2.066], [6.587, 4.139, 9.503], [1.702, 5.099, 5.821], [7.208, 5.003, 6.085], [3.672, 10.119, 6.356], [1.003, 0.736, 5.408], [9.567, 3.401, 0.353], [0.196, 0.792, 2.819], [6.757, 10.018, 5.99], [6.501, 2.241, 4.633], [6.655, 9.758, 10.204], [7.524, 7.1, 0.962], [1.118, 8.307, 5.068], [8.561, 5.874, 8.563], [3.863, 4.28, 0.51], [3.55, 2.439, 5.955], [4.76, 1.675, 8.899], [5.817, 9.765, 2.9], [4.09, 4.148, 3.636], [7.841, 1.36, 1.746], [4.028, 8.987, 9.025], [1.452, 3.663, 2.831], [2.86, 7.426, 1.126], [1.287, 10.215, 8.1], [3.39, 4.896, 8.011], [9.438, 3.241, 5.101], [9.074, 8.888, 7.258], [0.126, 8.083, 1.552], [9.972, 0.543, 10.197], [0.268, 2.791, 7.531], [3.544, 8.373, 3.678], [9.548, 6.09, 4.142], [1.04, 5.361, 0.037], [5.37, 6.565, 9.677], [6.455, 6.521, 3.64], [8.437, 8.914, 3.739]], "Hf": [[7.872, 1.555, 8.014], [2.754, 0.724, 1.069], [4.474, 7.235, 6.289]], "O": [[8.689, 0.17, 2.871], [6.294, 2.496, 8.881], [7.868, 3.645, 0.572], [1.223, 6.992, 0.585], [9.825, 5.005, 9.409], [4.683, 7.514, 8.371], [0.535, 9.327, 6.452], [7.124, 5.991, 9.738], [2.821, 3.727, 6.868], [1.288, 1.447, 7.094], [2.433, 4.289, 4.38], [6.325, 0.381, 1.492], [4.763, 2.879, 4.723], [2.331, 7.584, 2.77], [4.875, 7.322, 4.213], [7.669, 3.604, 5.113], [2.905, 8.527, 5.331], [9.933, 9.757, 8.692], [9.641, 7.637, 3.199], [8.079, 0.607, 10.107], [2.479, 4.694, 9.524], [6.285, 0.418, 4.308], [7.878, 6.191, 4.839], [1.754, 1.81, 2.408], [6.898, 8.276, 3.03], [0.611, 9.801, 1.402], [7.544, 9.815, 7.699], [1.549, 0.83, 9.719], [3.195, 8.961, 0.32], [5.19, 9.198, 6.302], [5.227, 0.006, 9.254], [2.817, 6.16, 6.859], [4.067, 9.739, 2.731], [7.09, 2.582, 2.867], [5.569, 4.098, 0.808], [9.156, 2.111, 6.6], [4.083, 6.279, 0.664], [7.482, 5.879, 2.206], [0.653, 4.187, 1.288], [9.718, 2.389, 9.081], [6.164, 8.08, 0.304], [0.282, 4.159, 6.396], [0.824, 9.753, 4.052], [5.619, 5.695, 6.216], [5.611, 4.941, 3.36], [8.911, 7.21, 7.605], [4.936, 4.896, 8.843], [3.166, 4.036, 2.12], [3.787, 2.188, 0.064], [4.176, 1.439, 7.269], [6.701, 1.543, 6.351], [2.814, 0.969, 5.224], [8.915, 7.981, 0.616], [2.862, 9.452, 7.819], [0.125, 1.905, 4.356], [0.737, 6.572, 5.173], [10.049, 4.422, 3.772], [9.612, 1.841, 1.368], [7.659, 4.556, 7.768], [8.25, 9.089, 5.476]]}}, "run_times": ["melt and quench on the learned potential PET-MAD-S 1.6 (with VASP's single points, to correct its pressure), 6 runs (99 to 102 atoms): 2,658 to 6,826 s each on 4 vCPUs (AMD EPYC, Intel Xeon).", "r²SCAN+rVV10 relaxation in VASP, 6 runs (99 to 102 atoms): 201 to 434 s each on 16 vCPUs (AMD EPYC, Intel Xeon).", "r²SCAN response to a field in VASP, 4 runs (99 to 102 atoms): 814 to 1,072 s each on 16 vCPUs (AMD EPYC, Intel Xeon).", "r²SCAN+rVV10 force constants in VASP, 4 runs (99 to 102 atoms): 461 to 844 s each on 16 vCPUs (AMD EPYC).", "r²SCAN+rVV10 elastic constants in VASP, 6 runs (99 to 102 atoms): 643 to 1,066 s each on 16 vCPUs (AMD EPYC, Intel Xeon).", "HSE06 levels in VASP, 4 runs (99 to 102 atoms): 108 to 242 s each on 16 vCPUs (AMD EPYC, Intel Xeon).", "r²SCAN optical spectrum in VASP, 4 runs (99 to 102 atoms): 299 to 626 s each on 16 vCPUs (AMD EPYC, Intel Xeon)."]}